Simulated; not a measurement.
{"formula": "Rb3IrF6", "space_group": "C2/m", "property": "refractive index and optical absorption", "method": {"name": "r²SCAN by independent particles, moved to HSE06's gap, without excitons, local fields, phonons or spin–orbit coupling", "program": "dft", "known_error": "In our tests on 54 crystals with direct gaps over 1.2 eV, it missed the refractive index measured below the gap by 3% on average, while Abbe numbers were about a quarter too high, and absorption near the edge was often only half the measured."}, "notes": ["If p, d or f levels of Ir form a band edge, spin–orbit coupling mixes them, which can brighten a weak or forbidden transition, though not one that parity forbids, and can shrink the spread between polarisations.", "If this gap lies between the filled and the empty d levels of Ir, excitations within that shell can absorb light far below it.", "The onsets share the error of HSE06's gap. We have no test on such crystals, and in our tests on nine compounds of Pd, Pt or Ir without moments, none an oxide, fluoride or chloride, HSE06 missed the measured gap by 0.3 eV on average, either way.", "Coordinates of k are in the reciprocal axes of the conventional cell.", "The remaining notes are on the crystal's structure and ground state.", "In our tests on compounds of Rh, Ir, Pd, Pt or Au with oxygen or a halogen, the gap in r²SCAN was typically 30 to 50% narrower than HSE06's, which may itself be too wide.", "With spin–orbit coupling a gap in r²SCAN is usually too narrow, so it needn't be nearer the real one than the gap without."], "caution": "Some of these results are doubtful; see the notes after them.", "structure": {"cell": {"a": 10.799, "b": 6.222, "c": 6.692, "beta": 122.85}, "sites": [["Rb", "2a", 0, 0, 0], ["Rb", "4i", 0.2358, 0, 0.7284], ["Ir", "2d", 0, 0.5, 0.5], ["F", "4i", 0.2945, 0, 0.2029], ["F", "8j", 0.0537, 0.2738, 0.3437]], "relaxed_in": "r²SCAN", "starting_structure": "a calculated one from the Open Quantum Materials Database"}, "values": {"refractive_index_at_long_wavelengths": 1.51, "electronic_permittivity": 2.27, "refractive_index_at_589_nm": 1.52, "birefringence_at_long_wavelengths": 0.007, "birefringence_at_589_nm": 0.007, "abbe_number": 76, "onset_of_direct_absorption_at_1_per_μm_eV": 4.85, "onset_above_band_gap_eV": 0.2, "onset_of_direct_absorption_at_10_per_μm_eV": 8.86, "direct_absorption_at_589_nm_per_μm": 0, "efficiency_of_an_ideal_solar_cell_0.5_μm_thick_by_direct_absorption_percent": 0.0}, "ground_state": {"method": "r²SCAN", "program": "dft", "energy_above_hull_meV_per_atom": 10, "magnetic_order": "none"}, "notes_on_the_results": {"notes": ["Every transition is moved up by 1.57 eV, which makes the least direct gap 4.71 eV, as in HSE06. The band gap in HSE06 is 4.64 eV, and without phonons nothing is absorbed between the two.", "The transition across r²SCAN's least direct gap, at the zone-boundary point k = (1, 0, 0), is forbidden or nearly so: its Kane energy 2|p|²/m is under 0.01 eV. No transition at that point up to 3.0 eV higher has a mean Kane energy of 1 eV.", "Some polarisation reaches 1 per μm at 4.79 eV, and each has done so by 7.58 eV. But they don't all reach it at once until 8.10 eV.", "Up to 12 eV, the mean ε₂, smoothed by 0.1 eV, has peaks of 3.5 at 9.2 eV and 6.0 at 10.0 eV.", "Spin–orbit coupling, which is left out, narrows the least direct gap by 0.46 eV, and may move the onsets by as much.", "The remaining notes are on the crystal's structure and ground state.", "The crystal's relaxation began in space group P-1 with 10 atoms in the primitive cell, and ended within 0.03 Å of the higher symmetry of space group C2/m."]}, "run_times": {"this_property": ["HSE06 single point with band energies (10 atoms, 3×3×3 k-mesh, bands at 8 k-points): 12 s on 16 vCPUs (Intel Xeon).", "r²SCAN single point with independent-particle optics (10 atoms, 108 k-points, 86 bands, k·p interpolation between the k-points): 68 s on 4 vCPUs (Intel Xeon).", "r²SCAN single point with independent-particle optics (10 atoms, 108 k-points, 1 k-point for the optics, 24 empty bands): 31 s on 4 vCPUs (Intel Xeon).", "Together these used 9.8 vCPU-minutes."]}}